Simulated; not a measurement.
{"property": "binding energies and charge levels of a defect pair", "host": "4H-SiC", "formula": "SiC", "space_group": "P6_3mc", "defect": "Al on a site of Si next to As on a site of Si", "symbol": "Al_Si–As_Si", "method": "The defects' values and the gaps are calculated by DFT, and not measured. The main ones are the hybrid HSE06's, with r²SCAN's beside them where those were obtained. The program is the DFT code, a plane-wave PAW code, at 420 eV, with one mean-value k-point in each supercell. In every functional the cell is held at r²SCAN's lattice, and the host's sites and the distances between them are r²SCAN's. At each charge r²SCAN relaxed many starts in the small cell (sites, bonds made or broken, spins and random moves), and the best of those in the main cell. HSE06 then relaxed the best few at the charges that might be stable, with further starts where a carrier might settle on one atom. In the main cell the lowest states' energies add r²SCAN's change from that k-point to a 2×2×2 mesh. Charged cells have Kumagai and Oba's correction (Phys. Rev. B 89, 195205), by our own code, with the static permittivity. Band edges are the perfect crystal's in the same functional, a hybrid's from a coarse mesh plus r²SCAN's change to a fine one, and they aren't shifted to the measured gap. As a check of the size, r²SCAN's lowest structures were relaxed again in the large cell. There is no spin–orbit coupling, dispersion term or vibrational energy. Each run's spin is collinear and fixed. Open shells with no net spin were tried only on dangling bonds in a covalent crystal, or where some moments had turned over by themselves. Holes on separate anions were mostly tried only with parallel spins, so their net spin is undecided.", "known_error": "Against 60 measured levels of pairs, most of them in Si and none a deep one in an oxide, this method's HSE06 missed by 0.09 eV on average and by at most 0.42, so close levels or spins may be in the wrong order, and 14 of the 60 came out metastable or at or beyond a band's edge. Against 18 measured binding energies HSE06 missed by 0.21 eV on average and by at most 0.74, nearly always binding too strongly. Other functionals' values weren't checked against measurements. Levels in wide-gap oxides and nitrides are probably less sure, since they move with the share of exact exchange. The large cell moved about 95% of r²SCAN's levels and bindings by 0.09 eV or less, though it tends to move a layered host's further. Searching 61 defects again, with three times the random moves, found a lower state in HSE06 for 5 of them, by 0.2 to 0.5 eV, and at 7 of 183 stable charges.", "definitions": "The two parts are nearest neighbours of their kinds of site, and an interstitial lies beside its partner or on an atom beside it. A binding energy is the separate parts' energy less the pair's, so it's positive where they attract. At a fixed charge the parts share it in the cheapest way that their counted states allow, which may leave a hole (h⁺) or an electron (e⁻) to the crystal. At a given Fermi level each has its own stable charge, and electrons come and go at that level. A neutral defect is the lowest of its neutral state and its charged ones with their carriers given to the crystal, at the band's edge or self-trapped. Each charge has the lowest sites, shape and spin that were found for it, so a level may join states on unlike sites. Levels are thermodynamic. Stable charges, structures and unlabelled values are HSE06's. A level at or just beyond an edge is of a localised state, and may lie inside the real gap, above all where HSE06's is too narrow. Another functional's values are for the same charges, from its own valence band, and may lie outside its own gap. They're left out where no such state was obtained in it, or its lowest isn't counted. A state isn't counted if a carrier has over 30% of its weight spread on the far half of the atoms, so shallow, hydrogen-like levels are missing, and such a donor or acceptor shows as charged across the gap. Nor is one in which the host breaks down at an extreme charge, by joining its anions with more holes than the parts bring or by further atoms leaving their sites, though most that have a milder charge's shape do count, as do most pairs with v_O at +2. Such states weren't searched in full. A state's energy is its cell's less the perfect cell's, with its electrons exchanged at the valence band's top and no reservoir for its atoms. Its nearest atoms are in Å from its middle. An atom's moment is the spin in its share of the cell, which can be a neighbour's dangling bond's. A small v is a vacancy.", "notes_with_values_in_HSE06_unless_they_name_another_method": [], "band_gap_eV": {"HSE06": 3.14, "r2SCAN": 2.6}, "binding_energies": {"at_fixed_charge": [{"reaction": "Al_Si(-1) + As_Si(+1) → Al_Si–As_Si(0)", "binding_eV": {"HSE06": 0.45, "r2SCAN": 0.44, "r2SCAN_in_the_large_cell": 0.43}}], "by_fermi_level_in_HSE06": [{"fermi_level": "the valence band's top", "reaction": "Al_Si(0) + As_Si(+1) + e⁻ → Al_Si–As_Si(0)", "binding_eV": {"HSE06": 0.28}}, {"fermi_level": "mid-gap", "reaction": "Al_Si(-1) + As_Si(+1) → Al_Si–As_Si(0)", "binding_eV": {"HSE06": 0.45}}, {"fermi_level": "the conduction band's bottom", "reaction": "Al_Si(-1) + As_Si(+1) → Al_Si–As_Si(0)", "binding_eV": {"HSE06": 0.45}}], "between_neutral_defects_in_HSE06": {"binding_eV": {"HSE06": 3.42}, "with_their_carriers_in_the_crystal": ["As_Si(+1)"]}}, "stable_charges_in_HSE06": [0], "charge_transition_levels": [], "parts_alone": {"Al_Si": {"stable_charges_in_HSE06": [0, -1], "charge_transition_levels": [{"transition": "(0/-1)", "above_valence_band_eV": {"HSE06": 0.16}, "below_conduction_band_in_HSE06_eV": 2.98}]}, "As_Si": {"stable_charges_in_HSE06": [1], "charge_transition_levels": []}}, "states": [{"method": "HSE06, with r²SCAN's change to the finer mesh in its energy", "charge": 0, "stable_for_fermi_levels_eV": [0.0, 3.14], "net_spin_μB": 0, "structure": "One Al lies on a 4-fold site of Si, with 4 C at 1.97 to 1.99 Å. One As lies on a 4-fold site of Si, with 4 C at 1.89 to 1.92 Å. Those two atoms are 3.12 Å apart.", "energy_eV": {"HSE06": -4119.876}, "of_which_Kumagai_Oba_correction_eV": 0, "nearest_atoms": ["Al 0.79 0.45 1.27", "As -0.79 -0.45 -1.27", "C -0.85 -0.49 0.62", "C -2.35 -1.36 -1.93", "C 0.79 -1.35 -1.91", "C -0.78 1.36 -1.91", "C 0.76 0.44 3.23", "C 2.37 -0.49 0.58", "C 0.76 2.30 0.58"]}], "search": {"charges_tried": [-2, -1, 0, 1, 2], "r2SCAN_relaxations_in_the_small_cell": 274, "r2SCAN_relaxations_in_the_main_cell": 13, "HSE06_relaxations": 3}, "host_crystal": {"lattice": "relaxed in r²SCAN", "primitive_cell_Å": ["3.0775 0.0000 0.0000", "-1.5388 2.6652 0.0000", "0.0000 0.0000 10.0765"], "atoms_Å": ["Si 0.0000 0.0000 10.0762", "Si 0.0000 0.0000 5.0380", "Si 0.0000 1.7768 2.5194", "Si 1.5388 0.8884 7.5577", "C 0.0000 0.0000 1.8885", "C 0.0000 0.0000 6.9268", "C 0.0000 1.7768 4.4143", "C 1.5388 0.8884 9.4526"], "static_permittivity_in_r2SCAN_xx_yy_zz": [9.7, 9.7, 10.4], "supercells": {"small": {"atoms": 96, "nearest_image_Å": 10.7}, "main": {"atoms": 160, "nearest_image_Å": 12.3, "matrix": [[0, 4, 0], [2, -1, -1], [-5, -2, 0]], "k_point": [0.188, 0.145, 0.25]}, "large": {"atoms": 320, "nearest_image_Å": 15.9}}}, "run_times": ["search of many r²SCAN relaxations, four at a time, in the small cell, 9 runs (96 atoms): 611 to 1,039 s each on 16 vCPUs (AMD EPYC).", "r²SCAN relaxation, in the main cell, 14 runs: 26 to 126 s each on 8 vCPUs (AMD EPYC, Intel Xeon).", "HSE06 band edges, in the primitive cell (8 atoms): 8 s on 32 vCPUs (AMD EPYC).", "r²SCAN band edges, in the primitive cell, 2 runs (8 atoms): 6 to 10 s each on 32 vCPUs (AMD EPYC).", "HSE06 relaxation, in the main cell, 4 runs: 5 to 6 s each on one H100.", "r²SCAN single point, in the main cell on 2×2×2 k-points, 7 runs: 26 to 42 s each on 16 vCPUs (AMD EPYC, Intel Xeon).", "r²SCAN single point, in the main cell, 3 runs: 30 s each on 8 vCPUs (AMD EPYC).", "r²SCAN relaxation, in the large cell: 31 s on 32 vCPUs (AMD EPYC).", "r²SCAN relaxation, in the large cell: 5 s on one H100."]}